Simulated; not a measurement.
{"formula": "GaBi2", "space_group": "P6/mmm", "property": "Bader charges", "method": {"name": "r²SCAN+rVV10, with Bader's analysis of the density", "program": "our DFT code", "known_error": "In our tests on over 100 crystals, our DFT code's and VASP's mean charges of an element differed by 0.01 e in the median, and by about 0.3 e at most, in perchlorates, where our DFT code's match a calculation with all the electrons."}, "notes": ["A Bader charge is not an oxidation state: in a salt it's usually smaller, and in an alloy it also counts how the atoms share the space.", "Our own script averages the atoms' charges, and gives any maximum of the density on a bond between two like atoms of a non-metal or metalloid to those atoms.", "Electrons between the atoms, as in an electride, count as an atom's unless the density has a maximum there.", "The values leave out spin–orbit coupling."], "values": {"mean_charges_e": {"Ga": 0.07, "Bi": -0.04}, "mean_basin_volumes_Å3": {"Ga": 24.6, "Bi": 31.0}}, "structure": {"cell": {"a": 5.534, "c": 3.261}, "sites": [["Ga", "1a", 0, 0, 0], ["Bi", "2d", "1/3", "2/3", 0.5]], "relaxed_in": "r²SCAN+rVV10", "starting_structure": "a calculated one from the Alexandria database"}, "ground_state": {"method": "r²SCAN+rVV10", "program": "our DFT code", "energy_above_hull_meV_per_atom": 216, "magnetic_order": "none"}, "run_times": {"this_property": ["Our DFT code, r²SCAN+rVV10 single point with Bader charges (3 atoms, 3,024 k-points): 9 s on 4 vCPUs (AMD EPYC)."]}}